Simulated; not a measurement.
{"formula": "GaP", "space_group": "F-43m", "property": "band gap's change with temperature", "method": {"name": "the non-adiabatic theory of Allen, Heine and Cardona, with r²SCAN's electrons and harmonic phonons from displaced atoms in a supercell, and a learned potential's thermal expansion", "program": "VASP 6.6.1, with our DFT code for the Born charges, the electronic permittivity and the expansion's effect on the gap; UPET 0.3.1 for the learned potentials; phonopy 4.13.0 to test the phonons; and our own scripts for the force constants, the longest polar waves, Fröhlich's estimate and the expansion", "known_error": "In our tests on tetrahedral group IV, III–V and II–VI semiconductors, 12 slopes near 300 K were typically 12% off measurement, mostly too gentle, and 15 zero-point shifts 40% off (most against the values in Miglio et al., arXiv:2011.12765), mostly too large in size, but other crystals may err far more: in LiH the method missed nearly all of the gap's measured fall from 0 to 300 K."}, "notes": ["Each shift, and each change of the cell, is from the static crystal, whose atoms are at rest. A band edge's shift is positive upward in energy. The edges' wave vectors are the ground state's, and a real or warm crystal may order its valleys otherwise. Excitons, spin–orbit coupling and the phonons' anharmonicity are left out.", "The thermal expansion is by the quasi-harmonic approximation to first order, in the learned potential PET-OMAD, on a structure that the potential relaxed and DFT didn't. Its strains are put on the cell that is given, and DFT gives their effect on the gap.", "Such potentials' expansions are typically 10 to 20% off measurement, and sometimes far more.", "The phonons were calculated in one supercell, of 54 atoms and with one wave vector for its electrons, and interpolated to a mesh of 38×38×38, with a correction for longer polar waves.", "The interpolation has the atoms' dipoles but not their quadrupoles, which overstates the piezoelectric coupling to sound, and can steepen the gap's fall by a few hundredths of a meV/K.", "Fröhlich's binding, αħω, is what the field of the polar phonons alone would give a carrier at its band edge, and is only for comparison. Its mass is the square of the mean of √m over directions and over the edge's bands, a polar phonon's energy from the edge.", "A band edge's k is in the reciprocal vectors of the cell that is given.", "The gap at 300 K is the ground state's gap plus the shift, so it has that gap's error.", "The remaining notes are on the crystal's structure and ground state.", "The gap in r²SCAN is typically 20 to 30% too narrow, by our tests."], "structure": {"cell": {"a": 5.451}, "sites": [["Ga", "4a", 0, 0, 0], ["P", "4c", 0.25, 0.25, 0.25]], "relaxed_in": "r²SCAN", "starting_structure": "a measured one from the Crystallography Open Database"}, "values": {"slope_at_300_K_meV_per_K": -0.31, "zero_point_shift_meV": -60, "shift_at_300_K_meV": -123, "change_from_0_to_300_K_meV": -63, "band_gap_at_300_K_in_r²SCAN_eV": 1.72, "by_vibrations_at_a_fixed_lattice": {"slope_at_300_K_meV_per_K": -0.34, "zero_point_shift_meV": -68, "shift_at_300_K_meV": -134}, "by_thermal_expansion": {"slope_at_300_K_meV_per_K": 0.02, "zero_point_shift_meV": 8, "shift_at_300_K_meV": 11}, "valence_edge_at_a_fixed_lattice": {"at": "Γ", "slope_at_300_K_meV_per_K": 0.14, "zero_point_shift_meV": 31, "shift_at_300_K_meV": 58}, "conduction_edge_at_a_fixed_lattice": {"at": "a point near k = (0.85, 0, 0)", "slope_at_300_K_meV_per_K": -0.2, "zero_point_shift_meV": -37, "shift_at_300_K_meV": -77}, "frohlich_coupling": {"hole": 0.21, "electron": 0.18}, "frohlich_binding_meV": {"hole": 10, "electron": 9}, "frohlich_mass_m_e": {"hole": 0.45, "electron": 0.35}, "mean_electronic_permittivity": 9.4, "mean_static_permittivity": 11.4, "mean_polar_phonon_meV": 49, "mean_phonon_meV": 31, "rms_displacement_along_one_axis_pm": {"P": {"0 K": 4.6, "300 K": 7.9}, "Ga": {"0 K": 4.2, "300 K": 8.4}}, "volume_change_in_a_learned_potential_percent": {"0 K": 0.48, "300 K": 0.69}}, "measured": ["The measured band gap is 2.35 eV, an indirect gap, at 1.3 K, taken here to be of the form with space group F-43m (quoted by Meyer, thesis, 2003).", "A measured gap includes the effects of vibrations and of spin–orbit coupling, which usually narrow it, and an optical one is lower again by the exciton's binding. Where the gap is indirect, a value that isn't said to be direct or indirect may be the lowest direct gap.", "Measured: band gap 2.26 eV (zinc blende, indirect).", "Measured: band gap 2.24 eV (sphalerite, 298 K).", "Measured: electronic permittivity 9.1 (cubic).", "Measured: electronic permittivity 9.09 (zincblende, 300 K).", "Measured: electronic permittivity 9.08.", "Measured: static permittivity 11.1 (cubic).", "Measured: static permittivity 11.1 (zincblende, 300 K)."], "ground_state": {"method": "r²SCAN", "program": "our DFT code", "energy_above_hull_meV_per_atom": 0, "band_gap_eV": 1.84, "magnetic_order": "none"}, "notes_on_the_results": {"notes": ["A second learned potential, PET-MAD, gives its own expansion, likewise of a structure that it relaxed, which moves the gap by +8 meV at 0 K and +13 meV at 300 K, with a slope of +0.030 meV/K.", "Halving that mesh moves the shifts at 0 and 300 K by 1 and 1 meV, and the slope by 0.01 meV/K.", "In VASP's runs for the vibrations, the gap between the wave vectors of the ground state's edges is 1.85 eV before any shift."]}, "run_times": {"this_property": ["Our DFT code, r²SCAN single point, 8 runs (2 atoms): from 1 s (7×7×7 k-mesh) to 2 s (1,024 k-points) on 4 vCPUs (Intel Xeon), summing to 10 s.", "Our DFT code, r²SCAN DFPT permittivity and Born charges with their ground state (2 atoms, 7×7×7 k-mesh, 8×8×8 k-mesh for the field's response in a reduced basis): 25 s on 4 vCPUs (Intel Xeon).", "The learned potential PET-OMAD, relaxation, and quasi-harmonic phonons in supercells (2-atom unit cell): 24 s on 4 vCPUs (AMD EPYC).", "Our DFT code, r²SCAN single point with band energies, 8 runs (2 atoms, 6×6×6 k-mesh): from 1 s to 4 s (both of those: bands at 34 k-points) on 4 vCPUs (Intel Xeon), summing to 15 s.", "The learned potential PET-MAD, relaxation, and quasi-harmonic phonons in supercells (2-atom unit cell): 36 s on 4 vCPUs (AMD EPYC)."]}}